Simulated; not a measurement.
{"material": "amorphous In₅₆Al₂₄Si₂₀ oxide", "family": "amorphous oxide semiconductors", "design": {"base": "In", "second": "Al", "second_percent": 24, "third": "Si", "third_percent": 20, "fourth": null, "fourth_percent": 0}, "nominal_atomic_percent": {"Al": 9.23, "In": 21.54, "O": 61.54, "Si": 7.69}, "method": "The learned potential PET-MAD-S 1.6 cooled 6 melts of about 98 atoms (starting temperature 3300 to 4100 K) at 73 to 90 K/ps, with its pressure corrected to DFT's, to 45% of their starting temperature, and then to 300 K in a few ps. r²SCAN+rVV10 then relaxed each glass's atoms and volume at 0 K. Springs kept the hot anions from pairing. So fast a quench leaves more disorder than a real glass has, and the composition may really crystallise or unmix. VASP then calculated the cells in r²SCAN+rVV10 at one k-point, without spin. A cell counts as relaxed if no force is over 0.15 eV/Å. A learned potential proposes how the ions follow a strain or a field, and directions in which it slides are pinned. That can leave one cell's modulus a fifth too high. The moduli are Voigt's averages, an upper bound. Neighbours are counted within 1.32 times the cation's usual distance to its three nearest anions, and their means are over the cations. The mean bond length averages each kind of bond's median. The formation energy is from the elements' crystals and molecules, whose runs had their own cutoff and k-meshes, with no correction. The electrons' responses are plain r²SCAN's. The spectrum is of independent electrons on a finer mesh, with the empty bands raised by HSE06's shift. Tauc's line is fitted where α is 30,000 to 200,000 per cm, and no gap is given where it ends well below the cells' lowest transitions. The index is at 633 nm, from ε∞ in a finite field, with that spectrum's dispersion.", "check_against_measurements": {"summary": "Against measurements on dense films and bulk glasses of oxides and oxynitrides, this method's mean error, and its root-mean-square error in a change, were: density 1% low and 5% (45 cases); Young's modulus 18% low and 21% (29 cases); index 1% high and 3% (34 cases); dielectric constant κ 3% low and 37% (76 cases); Tauc gap 13% low and 23% (31 cases, and 1 with no value). Over amorphous materials of all sorts, they were 1% high and 2% for 50 bond lengths, and 1% high and 13% for 53 coordination numbers. No formation energy or thermal conductivity was compared.", "properties": {"density": {"bar": "met", "least_change_taken_as_resolved": "12%"}, "Young's modulus": {"bar": "missed, with an error in a change of 21% (23% among films), against a bar of 11% and 64% for predicting no change", "least_change_taken_as_resolved": "26%"}, "refractive index": {"bar": "missed, with an error in a change of 4.1% among films, against a bar of 3.5% and 19% for predicting no change", "least_change_taken_as_resolved": "7%"}, "dielectric constant κ": {"bar": "missed, with an error in a change of 37% (45% among films), against a bar of 15% and 90% for predicting no change", "least_change_taken_as_resolved": "57%"}, "mean bond length": {"bar": "missed, with an error in a change of 2.7% among films, against a bar of 2% and 22% for predicting no change", "least_change_taken_as_resolved": "4%"}, "mean coordination number": {"bar": "missed, with an error in a change of 13% (15% among films), against a bar of 10% and 69% for predicting no change", "least_change_taken_as_resolved": "17%"}}}, "density_g_per_cm3": {"mean": 5.196, "standard_error": 0.058, "cells": 6}, "youngs_modulus_gpa": {"mean": 103.013, "standard_error": 4.994, "cells": 6}, "refractive_index": {"mean": 1.874, "standard_error": 0.009, "cells": 4}, "static_dielectric_constant": {"mean": 11.639, "standard_error": 0.247, "cells": 4}, "mean_coordination": {"mean": 5.049, "standard_error": 0.055, "cells": 6}, "mean_bond_length_angstrom": {"mean": 1.997, "standard_error": 0.004, "cells": 6}, "formation_energy_ev_per_atom": {"mean": -2.374, "standard_error": 0.004, "cells": 6}, "reuss_lower_bound_on_youngs_modulus_gpa": 93.801, "neighbours": {"Al": {"O": {"number": 4.519, "median_distance_angstrom": 1.793}}, "In": {"O": {"number": 5.643, "median_distance_angstrom": 2.159}}, "O": {"Al": {"number": 0.678, "median_distance_angstrom": 1.793}, "In": {"number": 1.975, "median_distance_angstrom": 2.159}, "Si": {"number": 0.503, "median_distance_angstrom": 1.637}}, "Si": {"O": {"number": 4.022, "median_distance_angstrom": 1.637}}}, "notes_on_the_results": {"remarks": ["HSE06's highest filled and lowest empty levels at Γ, which may be a defect's, lie 2.88, 3.17, 3.16, 3.20 eV apart in the cells. It puts the six levels on each side of the gap 1.13 eV further apart, on average, than r²SCAN does.", "No Tauc gap is given, since the fitted line ends below the cells' lowest transitions.", "The cells' own indices are 1.864, 1.879, 1.857, 1.898, and those cells' mean density is 5.207 g/cm³."]}, "run_times": ["melt and quench on the learned potential PET-MAD-S 1.6 (with VASP's single points, to correct its pressure), 6 runs (96 to 99 atoms): 2,332 to 4,196 s each on 16 vCPUs (AMD EPYC, Intel Xeon).", "r²SCAN+rVV10 relaxation in VASP, 6 runs (96 to 99 atoms): 728 to 4,050 s each on 16 vCPUs (AMD EPYC, Intel Xeon).", "r²SCAN response to a field in VASP, 4 runs (96 to 99 atoms): 1,357 to 3,162 s each on 16 vCPUs (AMD EPYC, Intel Xeon).", "r²SCAN+rVV10 force constants in VASP, 4 runs (96 to 99 atoms): 446 to 1,304 s each on 16 vCPUs (AMD EPYC).", "r²SCAN+rVV10 elastic constants in VASP, 6 runs (96 to 99 atoms): 1,106 to 1,708 s each on 16 vCPUs (AMD EPYC, Intel Xeon).", "HSE06 levels in VASP, 4 runs (96 to 99 atoms): 187 to 370 s each on 16 vCPUs (AMD EPYC).", "r²SCAN optical spectrum in VASP, 4 runs (96 to 99 atoms): 856 to 1,645 s each on 16 vCPUs (AMD EPYC, Intel Xeon)."]}